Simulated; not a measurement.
{"formula": "Zr3Ti4As4", "space_group": "Immm", "property": "Bader charges", "method": {"name": "r²SCAN, with Bader's analysis of the density", "program": "our DFT code", "known_error": "In our tests on over 100 crystals, our DFT code's and VASP's mean charges of an element differed by 0.01 e in the median, and by about 0.3 e at most, in perchlorates, where our DFT code's match a calculation with all the electrons."}, "notes": ["Sites are numbered by element in the order of the structure's list, and are given only where an element's atoms differ by 0.05 e or more.", "A Bader charge is not an oxidation state: in a salt it's usually smaller, and in an alloy it also counts how the atoms share the space.", "Our own script averages the atoms' charges, and gives any maximum of the density on a bond between two like atoms of a non-metal or metalloid to those atoms.", "Electrons between the atoms, as in an electride, count as an atom's unless the density has a maximum there."], "values": {"mean_charges_e": {"Zr": 1.24, "Ti": 0.97, "As": -1.9}, "charges_of_unlike_sites_e": {"Zr1": 1.28, "Zr2": 1.22, "As1": -1.76, "As2": -2.04}, "mean_basin_volumes_Å3": {"Zr": 16.4, "Ti": 12.6, "As": 24.0}}, "structure": {"cell": {"a": 3.599, "b": 7.703, "c": 14.13}, "sites": [["Zr", "2a", 0, 0, 0], ["Zr", "4j", 0.5, 0, 0.3902], ["Ti", "8l", 0, 0.3085, 0.3275], ["As", "4h", 0, 0.2067, 0.5], ["As", "4i", 0, 0, 0.2422]], "relaxed_in": "r²SCAN", "starting_structure": "a calculated one from the Alexandria database"}, "ground_state": {"method": "r²SCAN", "program": "our DFT code", "energy_above_hull_meV_per_atom": 96, "magnetic_order": "none"}, "run_times": {"this_property": ["Our DFT code, r²SCAN single point with Bader charges (11 atoms, 540 k-points): 20 s on 16 vCPUs (Intel Xeon)."]}}